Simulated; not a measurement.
{"formula": "Y4AlSbS9", "space_group": "Aea2", "property": "electric field gradients and quadrupole couplings", "method": {"name": "r²SCAN", "program": "dft", "known_error": "In our tests on 74 crystals, 83 quadrupole couplings of various elements lay typically 10% from the measured ones, and within 25% four times in five, though small ones can be far off."}, "notes": ["The gradients are for atoms at rest. Vzz is the tensor's principal value of largest size. A coupling is the size of eQVzz/h, for the isotope's tabulated quadrupole moment Q (Stone, IAEA, INDC(NDS)-0833, 2021). A site's number counts its element's sites in the structure's order.", "Spin–orbit coupling is left out, which can move the gradients at and beside Sb. In our tests it moved some heavy elements' by next to nothing, and Bi's in Bi₂Se₃ by over half.", "The remaining notes are on the crystal's structure and ground state.", "The gap in r²SCAN is typically 20 to 30% too narrow, by our tests."], "caution": "Some of these results are doubtful; see the notes after them.", "values": {"sites": {"Y1": {"Vzz_1e21_V_per_m2": -6.26, "asymmetry": 0.19}, "Y2": {"Vzz_1e21_V_per_m2": -6.51, "asymmetry": 0.14}, "Y3": {"Vzz_1e21_V_per_m2": -7.09, "asymmetry": 0.07}, "Y4": {"Vzz_1e21_V_per_m2": -6.2, "asymmetry": 0.54}, "Al": {"Vzz_1e21_V_per_m2": -0.72, "asymmetry": 0.67, "isotope": "27Al", "quadrupole_coupling_size_MHz": 2.56, "highest_NQR_line_MHz": 0.717}, "Sb": {"Vzz_1e21_V_per_m2": -25.8, "asymmetry": 0.65, "Vzz_axis": "at 41° to its shortest bond (to S)", "isotope": "121Sb", "quadrupole_coupling_size_MHz": 338, "highest_NQR_line_MHz": 94.8}, "S1": {"Vzz_1e21_V_per_m2": -3.99, "asymmetry": 0.94, "isotope": "33S", "quadrupole_coupling_size_MHz": 6.69, "highest_NQR_line_MHz": 3.81}, "S2": {"Vzz_1e21_V_per_m2": 4.91, "asymmetry": 0.64, "isotope": "33S", "quadrupole_coupling_size_MHz": 8.25, "highest_NQR_line_MHz": 4.4}, "S3": {"Vzz_1e21_V_per_m2": 4.97, "asymmetry": 0.75, "isotope": "33S", "quadrupole_coupling_size_MHz": 8.35, "highest_NQR_line_MHz": 4.55}, "S4": {"Vzz_1e21_V_per_m2": 2.16, "asymmetry": 0.79, "isotope": "33S", "quadrupole_coupling_size_MHz": 3.63, "highest_NQR_line_MHz": 2.0}, "S5": {"Vzz_1e21_V_per_m2": -11.0, "asymmetry": 0.94, "isotope": "33S", "quadrupole_coupling_size_MHz": 18.5, "highest_NQR_line_MHz": 10.5}, "S6": {"Vzz_1e21_V_per_m2": 12.1, "asymmetry": 0.14, "isotope": "33S", "quadrupole_coupling_size_MHz": 20.2, "highest_NQR_line_MHz": 10.1}, "S7": {"Vzz_1e21_V_per_m2": 5.12, "asymmetry": 0.13, "isotope": "33S", "quadrupole_coupling_size_MHz": 8.59, "highest_NQR_line_MHz": 4.31}, "S8": {"Vzz_1e21_V_per_m2": 3.12, "asymmetry": 0.88, "isotope": "33S", "quadrupole_coupling_size_MHz": 5.23, "highest_NQR_line_MHz": 2.93}, "S9": {"Vzz_1e21_V_per_m2": -1.57, "asymmetry": 0.77, "isotope": "33S", "quadrupole_coupling_size_MHz": 2.63, "highest_NQR_line_MHz": 1.44}, "S10": {"Vzz_1e21_V_per_m2": 1.39, "asymmetry": 0.8, "isotope": "33S", "quadrupole_coupling_size_MHz": 2.33, "highest_NQR_line_MHz": 1.29}}}, "structure": {"cell": {"a": 13.504, "b": 13.863, "c": 14.129}, "sites": [["Y", "8b", 0.0995, 0.1719, 0], ["Y", "8b", 0.1043, 0.1095, 0.4526], ["Y", "8b", 0.1858, 0.1653, 0.7188], ["Y", "8b", 0.1887, 0.39, 0.4916], ["Al", "8b", 0.0905, 0.3945, 0.2272], ["Sb", "8b", 0.1138, 0.4202, 0.7635], ["S", "4a", 0, 0, 0.0092], ["S", "4a", 0, 0, 0.638], ["S", "8b", 0.0124, 0.1911, 0.8197], ["S", "8b", 0.0697, 0.2538, 0.5745], ["S", "8b", 0.082, 0.0942, 0.2565], ["S", "8b", 0.0992, 0.4096, 0.9363], ["S", "8b", 0.1877, 0.3011, 0.133], ["S", "8b", 0.1962, 0.4852, 0.315], ["S", "8b", 0.2447, 0.2319, 0.3869], ["S", "8b", 0.2465, 0.0579, 0.0709]], "relaxed_in": "r²SCAN", "starting_structure": "a guess, made by putting other elements into another crystal's structure, and relaxing or resizing it with learned potentials"}, "ground_state": {"method": "r²SCAN", "program": "dft", "energy_above_hull_meV_per_atom": 0, "magnetic_order": "none"}, "notes_on_the_results": {"notes": ["By Löwdin's projections, Sb's p orbital along the axis of Vzz holds 0.97 electrons, and the two across it 0.72 each on average. These counts move charge from anions to cations, so they compare only between sites with like neighbours, and to about 0.03 electron. In our tests such counts followed large changes of a gradient, but not always those of about 10%.", "Where the asymmetry is near 1, Vzz's sign and axis say little."]}, "run_times": {"this_property": ["r²SCAN single point with electric field gradients (60 atoms, 32 k-points): 38 s on 16 vCPUs (AMD EPYC).", "r²SCAN single point (60 atoms, 32 k-points): 60 s on 16 vCPUs (AMD EPYC).", "Together these used 26 vCPU-minutes."]}}